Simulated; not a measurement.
{"formula": "RbCa2CeCl8", "space_group": "P2/m", "property": "effective masses", "method": {"name": "r²SCAN+U without spin–orbit coupling or phonons, as the bare bands' conductivity masses, averaged over each edge's carriers at 300 K", "program": "The DFT code and BoltzTraP2 26.3.1"}, "notes": ["A carrier's mass is the harmonic mean over directions.", "The distance to the next band is the least at one k-point, among the states within 0.1 eV of the edge.", "A density-of-states mass is that of one band with both spins which would hold as many carriers.", "The moments are held in their order, which a real crystal may have lost at 300 K. Another order, even of nearly the same energy, can halve or double a heavy mass.", "Values are capped at 50 mₑ. A heavier mass is only rough, and the interpolation's noise can make it far too light.", "These masses can depend strongly on the U, and with the same U two codes differed by a quarter in one of our tests. Real carriers in such a crystal may hop as small polarons, which are left out.", "Coordinates of k are in the reciprocal axes of the conventional cell.", "The remaining notes are on the crystal's structure and ground state.", "In our tests on UO₂, CeO₂ and CeF₃, the gap in r²SCAN+U was about 1 to 3 eV too narrow (against the measured gaps in Chen and Kaltsoyannis, J. Phys. Chem. C 126, 11426, 2022; Lukens et al., Chemical Science, 2023; and Itoh et al., Journal of Luminescence, 2009).", "r²SCAN+U can choose the wrong magnetic order, or give one to a crystal that really has none."], "caution": "Some of these results are doubtful; see the notes after them.", "structure": {"cell": {"a": 6.475, "b": 8.728, "c": 6.706, "beta": 90.43}, "sites": [["Rb", "1a", 0, 0, 0], ["Ca", "2l", 0.5, 0.2447, 0.5], ["Ce", "1b", 0, 0.5, 0], ["Cl", "2m", 0.2759, 0, 0.6229], ["Cl", "2n", 0.2688, 0.5, 0.6642], ["Cl", "4o", 0.2527, 0.2826, 0.1699]], "relaxed_in": "r²SCAN+U (U = 1 eV on Ce)", "starting_structure": "a calculated one from the Alexandria database"}, "values": {"electron_mass_mₑ": "over 50", "electron_masses_by_direction_mₑ": {"at 2° from [10−1]": 32, "at 4° from [101]": "over 50", "along b": "over 50"}, "electron_density_of_states_mass_mₑ": 20, "effective_density_of_conduction_states_at_300_K_per_cm3": 2.2e+21, "conduction_bottom_at": "zone-boundary point k = (0, 0.5, 0.5)", "distance_to_the_next_conduction_band_of_its_spin_eV": 0.0, "distance_to_the_conduction_bottom_of_the_other_spin_eV": 0.85, "hole_mass_mₑ": "over 50", "hole_masses_by_direction_mₑ": {"at 15° from the normal to the ab plane": "over 50", "at 15° from a": "over 50", "along b": "over 50"}, "hole_density_of_states_mass_mₑ": 21, "effective_density_of_valence_states_at_300_K_per_cm3": 2.5e+21, "valence_top_at": "Γ", "distance_to_the_next_valence_band_of_its_spin_eV": 1.42, "distance_to_the_valence_top_of_the_other_spin_eV": 1.42}, "ground_state": {"method": "r²SCAN+U", "program": "dft", "energy_above_hull_meV_per_atom": 68, "magnetic_order": "ferromagnetic", "kind_of_order_is_decided_in_this_method": false}, "notes_on_the_results": {"notes": ["Electrons, whose edge lies at the zone-boundary point k = (0, 0.5, 0.5): 32.1 mₑ at 2° from [10−1], 100 at 4° from [101] and 830 along b, with a harmonic mean of 71. Their density-of-states mass, that of one band with both spins which would hold as many carriers as all their valleys do, is 19.9 mₑ. At the edge's own wavevector, the next band of its spin lies 0.04 eV higher. Among the states within 0.1 eV of the edge, that vertical distance falls to zero. The other spin's edge lies about 0.85 eV higher.", "The valence band comes within 0.02 eV of its top at the zone-boundary point k = (0, 0.5, 0.5) too.", "Holes, whose edge lies at Γ: 12000 mₑ at 15° from the normal to the ab plane, 16000 at 15° from a and over 100000 along b, with a harmonic mean of 20000. Their band comes within 0.02 eV of that edge at the zone-boundary point k = (0, 0.5, 0.5), where the gap counts as direct. Their density-of-states mass, that of one band with both spins which would hold as many carriers as all their valleys do, is 21.4 mₑ. At the edge's own wavevector, the next band of its spin lies 1.42 eV lower. Among the states within 0.1 eV of the edge, that vertical distance is no smaller. The other spin's edge lies about 1.42 eV lower.", "The gap of these bands, 2.14 eV, is well under HSE06's, 4.86, so their edges may be other states than the real ones, or have other shapes.", "The conduction band may be cerium's 4f, which r²SCAN misplaces.", "The remaining notes are on the crystal's structure and ground state.", "The magnetic order is undecided, since the lowest states are too close to rank with confidence."], "on_the_method": {"known_error": "We have no test on magnets or on bands as narrow as its electrons' and holes', whose masses depend strongly on the functional and the U, and whose real carriers often hop as small polarons."}}, "run_times": {"this_property": ["r²SCAN+U single point with band energies, 4 runs (12 atoms, 120 k-points, spin-polarised): from 37 s (bands at 48 k-points) to 2.8 min (bands at 320 k-points) on 16 vCPUs (Intel Xeon), summing to 6.4 min.", "BoltzTraP2, band interpolation and Boltzmann transport (12 atoms, 4 bands, 48 irreducible k-points): 3 s on 4 vCPUs (Intel Xeon).", "Together these used 1.7 vCPU-hours."]}}